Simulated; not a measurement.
{"formula": "MgBeS2", "space_group": "I-42d", "property": "point defect", "of": {"defect": "Mg on Be's site"}, "method": {"name": "r²SCAN supercell at one k-point, searched from several starting structures in PBEsol, corrected for its size, and set against HSE06's band edges", "program": "VASP 6.6.1, with our DFT code for the band edges and the permittivity, and pydefect 0.10.1 for the correction", "known_error": "This sort of defect wasn't checked systematically, but donors' levels deeper than 0.1 eV were 0.4 eV from measured ones on average, and anion vacancies' 0.6 eV, and localised holes were up to 0.8 eV too deep; formation energies were 0.5 eV off for Schottky and Frenkel pairs, nearly all in halides, and a like calculation of neutral oxygen vacancies was 0.8 eV off."}, "notes": ["Charges from +2 to −2 were calculated, in a supercell of 48 atoms whose images lie 9.9 Å apart. There, at one mean-value k-point, away from Γ, VASP relaxed 15 defect structures with PBEsol, and then, with r²SCAN, the best at each charge that the defect held. A relaxation stops, often at its first step in the second functional, once it is predicted to gain under 4 meV more in the first or 8 meV in the second, and that gain is counted. One that runs out of steps may have up to 50 meV left. The size correction (after Kumagai and Oba) uses a static permittivity of 7.1 to 7.4 by axis.", "The remaining notes are on the crystal's structure and ground state.", "The gap in r²SCAN is typically 20 to 30% too narrow, by our tests."], "caution": "Some of these results are doubtful; see the notes after them.", "values": {"host_band_gap_eV": 4.18, "stable_charges": [1, 0], "transition_levels": [{"charges": "+1/0", "above_valence_band_eV": 0.03, "below_conduction_band_eV": 4.15}], "formation_energy_with_fermi_level_at_valence_band_top_eV": {"+2": 1.1, "+1": 0.24, "0": 0.27}, "formation_energy_with_fermi_level_in_mid_gap_eV": 0.27, "growth_for_these_energies": {"favours_the_defect": "most", "chemical_potentials_from_elements_at_0_K_eV": {"Mg": -0.91, "Be": 0.0}, "in_equilibrium_with": ["the phases into which the crystal would decompose, in its place", "solid BeS from the Materials Project", "solid MgS from the Materials Project"]}, "unpaired_electrons": {"+1": 1, "0": 0}}, "structure": {"cell": {"a": 5.361, "c": 10.105}, "sites": [["Mg", "4a", 0, 0, 0], ["Be", "4b", 0, 0, 0.5], ["S", "8d", 0.2986, 0.25, 0.125]], "relaxed_in": "r²SCAN", "starting_structure": "a calculated one from the Alexandria database"}, "ground_state": {"method": "r²SCAN", "program": "our DFT code", "energy_above_hull_meV_per_atom": 63, "magnetic_order": "none"}, "notes_on_the_results": {"notes": ["Aligned by the mean electrostatic potential, HSE06's valence-band top lies 0.44 eV below r²SCAN's, and its conduction-band bottom 0.08 eV above r²SCAN's, whose gap is 3.66 eV with the supercell's settings. Unless it is said below, a deep level stays put while those edges move, so its depth changes by that edge's shift.", "At the level (+1/0) the hole is localised on a pair of S that were 3.42 Å apart, though it is at the point of spreading. Its energy is taken from the orbital that it empties, in the distorted cell with that orbital filled, since r²SCAN would spread it out, and moves with the valence-band top from r²SCAN to HSE06. In our tests holes that spread this far over their neighbours came out 0.2 to 0.3 eV too deep in a cell of the usual size.", "At a charge of 0, it has 4 S at 2.36 Å, where Be had 4 S at 2.13 Å. At a charge of +1 the defect has the localised hole. It is shared by two S, which close from 3.42 to 3.22 Å and hold 27% and 23% of its orbital.", "These energies put the crystal 63 meV per atom above its competing phases of other formulas, so it is taken as level with them, which narrows the chemical potentials' range or fixes them.", "These further numbers aren't settled. The distortion that traps the hole costs 0.38 eV, so that its light would peak at 3.77 eV.", "No growth is in equilibrium with so unstable a crystal. Its own atoms' chemical potentials are on average 0.06 eV higher than those that are used, and one element's may be many times that, which would shift the formation energies, but not the levels.", "At a charge of +1 the hole is no deeper than so loose a carrier can come out too deep, so it may not be localised at all. The level (+1/0) lies so near the valence-band top that the charge +1 may not be stable. An electron that might trap itself beside it wasn't sought. Only the nearest neighbours are listed, so longer bonds may be left out. HSE06 often makes so wide a gap too narrow, by a few tenths of an eV or, in the widest, by over 2 eV, so levels may lie further from one edge or both than is given, and one just inside the true gap may be missed. The edges' error also passes into the formation energies of charged states, and of those with a shallow or localised carrier."]}, "run_times": {"this_property": ["Our DFT code, r²SCAN single point (8 atoms, 75 k-points): 3 s on 4 vCPUs (Intel Xeon 6975P-C).", "Our DFT code, HSE06 single point (8 atoms, 32 k-points): 5 s on 16 vCPUs (AMD EPYC).", "Our DFT code, r²SCAN single point with band energies (8 atoms, 147 k-points, bands at 4 k-points): 3 s on 4 vCPUs (Intel Xeon 6975P-C).", "Our DFT code, r²SCAN DFPT Γ-point phonons, permittivity and Born charges with their ground state (8 atoms, 75 k-points, further k-points of its own for the field's response): 24 s on 4 vCPUs (AMD EPYC).", "pydefect, finite-size charge corrections, 17 runs: 2 to 3 s each on 4 vCPUs (AMD EPYC), summing to 36 s.", "Its runs, timed or not, include those on the perfect crystal, and any on an element, but not those behind its hull of competing phases."]}}